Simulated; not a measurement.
{"formula": "Ca2TiIr3Ge4", "space_group": "P-4m2", "property": "Bader charges", "method": {"name": "r²SCAN, with Bader's analysis of the density", "program": "our DFT code", "known_error": "In our tests on over 100 crystals, our DFT code's and VASP's mean charges of an element differed by 0.01 e in the median, and by about 0.3 e at most, in perchlorates, where our DFT code's match a calculation with all the electrons."}, "notes": ["Sites are numbered by element in the order of the structure's list, and are given only where an element's atoms differ by 0.05 e or more.", "A Bader charge is not an oxidation state: in a salt it's usually smaller, and in an alloy it also counts how the atoms share the space.", "Our own script averages the atoms' charges, and gives any maximum of the density on a bond between two like atoms of a non-metal or metalloid to those atoms.", "Electrons between the atoms, as in an electride, count as an atom's unless the density has a maximum there.", "The values leave out spin–orbit coupling."], "values": {"mean_charges_e": {"Ca": 1.42, "Ti": 1.36, "Ir": -1.32, "Ge": -0.06}, "charges_of_unlike_sites_e": {"Ir1": -1.36, "Ir2": -1.3, "Ge1": 0.49, "Ge2": 0.49, "Ge3": -0.61}, "mean_basin_volumes_Å3": {"Ca": 13.2, "Ti": 11.3, "Ir": 25.0, "Ge": 17.7}}, "structure": {"cell": {"a": 4.116, "c": 10.837}, "sites": [["Ca", "2g", 0, 0.5, 0.2514], ["Ti", "1a", 0, 0, 0], ["Ir", "1b", 0.5, 0.5, 0], ["Ir", "2g", 0, 0.5, 0.6249], ["Ge", "1c", 0.5, 0.5, 0.5], ["Ge", "1d", 0, 0, 0.5], ["Ge", "2g", 0, 0.5, 0.8561]], "relaxed_in": "r²SCAN", "starting_structure": "a calculated one from the Alexandria database"}, "ground_state": {"method": "r²SCAN", "program": "our DFT code", "energy_above_hull_meV_per_atom": 97, "magnetic_order": "none"}, "run_times": {"this_property": ["Our DFT code, r²SCAN single point with Bader charges (10 atoms, 486 k-points): 51 s on 4 vCPUs (Intel Xeon)."]}}